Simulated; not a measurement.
{"material": "amorphous Hf₅₃La₄₇ oxynitride with 49% N", "family": "amorphous high-κ oxides", "design": {"base": "Hf", "second": "La", "second_percent": 47, "third": null, "third_percent": 0, "fourth": null, "fourth_percent": 0, "nitrogen": 49}, "nominal_atomic_percent": {"Hf": 21.92, "La": 19.44, "N": 28.73, "O": 29.91}, "method": "One cell of this glass, which learned potentials quenched from the melt and DFT then relaxed. One cell's values scatter about the glass's. Springs kept the hot anions from pairing. So fast a quench leaves more disorder than a real glass has, and the composition may really crystallise or unmix. VASP then calculated the cells in r²SCAN+rVV10 at one k-point, without spin. A cell counts as relaxed if no force is over 0.15 eV/Å. A learned potential proposes how the ions follow a strain or a field, and directions in which it slides are pinned. That can leave one cell's modulus a fifth too high. The moduli are Voigt's averages, an upper bound. Neighbours are counted within 1.32 times the cation's usual distance to its three nearest anions, and their means are over the cations. The mean bond length averages each kind of bond's median. The formation energy is from the elements' crystals and molecules, whose runs had their own cutoff and k-meshes, with no correction. The electrons' responses are plain r²SCAN's. The spectrum is of independent electrons on a finer mesh, with the empty bands raised by HSE06's shift. Tauc's line is fitted where α is 30,000 to 200,000 per cm, and no gap is given where it ends well below the cells' lowest transitions. The index is at 633 nm, from ε∞ in a finite field, with that spectrum's dispersion.", "check_against_measurements": {"summary": "Against measurements on dense films and bulk glasses of oxides and oxynitrides, this method's mean error, and its root-mean-square error in a change, were: density 1% low and 5% (45 cases); Young's modulus 18% low and 21% (29 cases); index 1% high and 3% (34 cases); dielectric constant κ 3% low and 37% (76 cases); Tauc gap 13% low and 23% (31 cases, and 1 with no value). Over amorphous materials of all sorts, they were 1% high and 2% for 50 bond lengths, and 1% high and 13% for 53 coordination numbers. No formation energy or thermal conductivity was compared.", "properties": {"density": {"bar": "met", "least_change_taken_as_resolved": "12%"}, "Young's modulus": {"bar": "missed, with an error in a change of 21% (23% among films), against a bar of 11% and 64% for predicting no change", "least_change_taken_as_resolved": "26%"}, "refractive index": {"bar": "missed, with an error in a change of 4.1% among films, against a bar of 3.5% and 19% for predicting no change", "least_change_taken_as_resolved": "7%"}, "dielectric constant κ": {"bar": "missed, with an error in a change of 37% (45% among films), against a bar of 15% and 90% for predicting no change", "least_change_taken_as_resolved": "57%"}, "Tauc gap": {"bar": "missed, with an error in a change of 23%, against a bar of 9% and 39% for predicting no change", "least_change_taken_as_resolved": "26%"}, "mean bond length": {"bar": "missed, with an error in a change of 2.7% among films, against a bar of 2% and 22% for predicting no change", "least_change_taken_as_resolved": "4%"}, "mean coordination number": {"bar": "missed, with an error in a change of 13% (15% among films), against a bar of 10% and 69% for predicting no change", "least_change_taken_as_resolved": "17%"}}}, "known_limit": "In the comparison with measurements, five of nine films with much La or Zr had a calculated κ of 1.6 to 1.8 times the measured one, though two of LaLuO₃ had a third too little. So a rise in κ that comes from adding either may not be real.", "atoms_in_the_cell": {"Hf": 21, "La": 20, "N": 28, "O": 30}, "density_g_per_cm3": 7.901, "youngs_modulus_gpa": 94.626, "mean_coordination": 5.683, "mean_bond_length_angstrom": 2.316, "formation_energy_ev_per_atom": -2.675, "static_dielectric_constant": 26.936, "refractive_index": 2.424, "tauc_gap_ev": 3.11, "bulk_modulus_gpa": 92.276, "shear_modulus_gpa": 35.598, "electronic_dielectric_constant": 5.482, "hse06_gap_between_levels_at_gamma_ev": 3.125, "failures": [], "structure_from_the_learned_potential": {"cubic_cell_side_angstrom": 11.583, "positions_angstrom": {"Hf": [[0.573, 7.182, 10.945], [0.952, 0.268, 6.586], [0.629, 10.052, 9.472], [10.499, 0.949, 0.158], [1.942, 1.055, 0.632], [2.117, 3.231, 6.603], [0.081, 5.618, 8.255], [7.056, 7.792, 5.745], [7.344, 10.286, 8.672], [2.97, 0.5, 4.241], [4.867, 8.27, 3.522], [5.118, 3.063, 2.863], [4.386, 2.792, 11.52], [6.404, 4.784, 10.816], [9.659, 8.902, 0.166], [2.917, 9.378, 0.408], [0.845, 1.95, 9.255], [2.231, 4.561, 10.26], [7.156, 1.091, 11.426], [4.669, 11.548, 1.799], [3.726, 5.742, 5.307]], "La": [[7.913, 10.276, 2.786], [9.024, 3.034, 8.882], [10.212, 9.181, 6.296], [3.752, 5.915, 1.439], [3.861, 11.201, 9.189], [5.453, 2.733, 8.151], [8.844, 2.57, 2.882], [8.562, 6.794, 9.262], [0.668, 7.055, 2.688], [8.0, 6.321, 2.355], [6.154, 8.659, 0.123], [1.344, 3.423, 3.151], [9.446, 1.293, 6.03], [4.085, 7.293, 9.213], [0.126, 10.684, 3.023], [6.366, 0.08, 5.541], [7.305, 4.508, 5.742], [10.579, 5.449, 5.186], [10.568, 4.513, 0.44], [1.847, 8.438, 5.975]], "N": [[10.942, 8.672, 10.111], [8.151, 8.373, 1.454], [4.865, 1.054, 3.805], [0.64, 0.239, 10.618], [0.073, 1.665, 1.599], [1.281, 3.9, 8.422], [3.876, 7.701, 11.524], [1.69, 1.847, 5.072], [3.723, 11.546, 11.555], [8.509, 6.691, 4.891], [3.088, 7.253, 3.969], [6.378, 9.351, 4.591], [10.972, 4.817, 2.856], [8.754, 1.993, 0.545], [2.485, 9.383, 9.862], [2.35, 11.427, 2.42], [11.234, 1.501, 7.615], [1.447, 5.419, 0.453], [8.291, 0.648, 4.03], [5.377, 4.272, 1.067], [4.225, 4.695, 10.242], [6.099, 2.512, 10.343], [5.657, 6.378, 5.511], [2.405, 2.515, 10.717], [11.539, 8.625, 4.256], [10.756, 5.822, 10.008], [0.539, 10.042, 7.449], [4.499, 9.538, 2.009]], "O": [[10.575, 7.157, 0.861], [6.849, 3.725, 3.614], [5.561, 9.505, 9.35], [10.035, 10.664, 1.127], [3.138, 6.817, 6.916], [9.893, 4.769, 7.545], [7.229, 4.57, 8.839], [7.789, 8.326, 7.588], [3.765, 4.363, 3.621], [8.209, 5.154, 0.13], [11.087, 11.347, 5.202], [2.694, 10.722, 5.64], [5.78, 0.151, 7.853], [11.405, 7.123, 6.905], [8.341, 10.852, 6.948], [7.42, 2.406, 6.99], [1.492, 4.723, 5.405], [9.31, 3.473, 5.029], [6.638, 10.998, 0.972], [1.739, 6.465, 9.374], [8.192, 9.046, 10.261], [3.202, 2.448, 1.723], [4.008, 3.843, 6.527], [5.722, 1.73, 1.315], [6.365, 6.729, 10.256], [10.805, 2.609, 10.368], [1.155, 8.673, 1.032], [8.027, 0.219, 9.812], [5.781, 7.018, 2.311], [2.433, 1.296, 7.861]]}}, "structure_relaxed_by_dft": {"cubic_cell_side_angstrom": 11.585, "positions_angstrom": {"Hf": [[0.595, 7.2, 10.951], [0.956, 0.263, 6.553], [0.585, 10.063, 9.446], [10.516, 0.96, 0.144], [1.964, 1.067, 0.622], [2.141, 3.223, 6.581], [0.127, 5.611, 8.234], [7.046, 7.794, 5.79], [7.327, 10.262, 8.675], [2.968, 0.482, 4.196], [4.85, 8.32, 3.531], [5.121, 3.083, 2.86], [4.401, 2.817, 11.516], [6.425, 4.793, 10.806], [9.657, 8.914, 0.174], [2.898, 9.422, 0.43], [0.866, 1.948, 9.238], [2.221, 4.56, 10.274], [7.173, 1.113, 11.419], [4.725, 11.571, 1.778], [3.731, 5.74, 5.316]], "La": [[7.948, 10.263, 2.811], [9.047, 3.057, 8.893], [10.19, 9.165, 6.252], [3.77, 5.929, 1.432], [3.819, 11.166, 9.188], [5.4, 2.58, 8.129], [8.797, 2.611, 2.896], [8.603, 6.809, 9.319], [0.615, 7.057, 2.691], [7.95, 6.295, 2.377], [6.161, 8.669, 0.143], [1.338, 3.441, 3.131], [9.416, 1.271, 6.062], [4.062, 7.307, 9.253], [0.103, 10.724, 3.018], [6.341, 0.074, 5.528], [7.268, 4.501, 5.819], [10.541, 5.421, 5.191], [10.567, 4.526, 0.434], [1.842, 8.424, 5.973]], "N": [[10.922, 8.664, 10.095], [8.172, 8.374, 1.482], [4.87, 1.032, 3.77], [0.666, 0.247, 10.613], [0.1, 1.667, 1.582], [1.323, 3.894, 8.404], [3.854, 7.745, 11.554], [1.702, 1.838, 5.032], [3.74, 11.539, 11.545], [8.502, 6.71, 4.921], [3.098, 7.246, 3.969], [6.377, 9.344, 4.62], [10.929, 4.802, 2.873], [8.777, 2.021, 0.518], [2.425, 9.372, 9.888], [2.354, 11.389, 2.377], [11.267, 1.462, 7.619], [1.433, 5.43, 0.463], [8.329, 0.668, 4.024], [5.446, 4.279, 1.111], [4.211, 4.75, 10.37], [6.094, 2.531, 10.318], [5.656, 6.379, 5.552], [2.445, 2.514, 10.693], [11.491, 8.657, 4.221], [10.776, 5.809, 9.987], [0.56, 10.023, 7.416], [4.53, 9.561, 2.006]], "O": [[10.585, 7.16, 0.832], [6.812, 3.731, 3.696], [5.539, 9.5, 9.367], [10.038, 10.685, 1.1], [3.117, 6.804, 6.924], [9.957, 4.728, 7.534], [7.315, 4.613, 8.864], [7.794, 8.322, 7.633], [3.752, 4.369, 3.608], [8.219, 5.197, 0.133], [11.085, 11.367, 5.202], [2.699, 10.7, 5.594], [5.752, 0.094, 7.824], [11.404, 7.109, 6.885], [8.324, 10.829, 6.944], [7.353, 2.372, 6.989], [1.5, 4.722, 5.405], [9.271, 3.451, 5.064], [6.675, 11.012, 0.97], [1.736, 6.459, 9.387], [8.19, 9.076, 10.29], [3.227, 2.43, 1.716], [4.042, 3.812, 6.509], [5.765, 1.752, 1.304], [6.352, 6.734, 10.271], [10.829, 2.605, 10.345], [1.148, 8.659, 1.026], [8.001, 0.22, 9.793], [5.761, 7.054, 2.329], [2.469, 1.311, 7.819]]}}, "run_times": ["melt and quench on the learned potential PET-MAD-S 1.6 (with VASP's single points, to correct its pressure), 6 runs (99 to 104 atoms): 10,231 to 11,670 s each on 4 vCPUs (AMD EPYC).", "r²SCAN+rVV10 relaxation in VASP, 6 runs (99 to 104 atoms): 629 to 3,431 s each on 16 vCPUs (AMD EPYC).", "r²SCAN response to a field in VASP, 4 runs (99 to 104 atoms): 4,752 to 6,548 s each on 16 vCPUs (AMD EPYC).", "r²SCAN+rVV10 force constants in VASP, 4 runs (99 to 104 atoms): 1,161 to 1,715 s each on 16 vCPUs (AMD EPYC).", "r²SCAN+rVV10 elastic constants in VASP, 6 runs (99 to 104 atoms): 2,060 to 5,788 s each on 16 vCPUs (AMD EPYC, Intel Xeon).", "HSE06 levels in VASP, 4 runs (99 to 104 atoms): 375 to 658 s each on 16 vCPUs (AMD EPYC, Intel Xeon).", "r²SCAN optical spectrum in VASP, 4 runs (99 to 104 atoms): 1,284 to 1,600 s each on 16 vCPUs (AMD EPYC)."]}